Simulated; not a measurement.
{"formula": "Ce5Mg41", "space_group": "I4/m", "property": "magnetic moments under pressure", "method": {"name": "r²SCAN, from cells of slightly less and more volume with the shape and atoms relaxed, at 0 K", "program": "dft", "known_error": "In our tests of r²SCAN on three strongly magnetic metals, the net moment's fall with pressure was within 12% of the measured one in two of them, but three times too small in YFe₂, and in 29 crystals whose d ln m/d ln V was 1 or more, another meta-GGA found no magnetic order in half, and typically differed by a factor of two in the rest."}, "notes": ["The remaining notes are on the crystal's structure and ground state.", "r²SCAN leaves the 4f electron of trivalent Ce at the Fermi level, which can make an insulator a metal. A partly filled 4f shell has several states in r²SCAN, and a calculation can end in one that is up to 0.1 eV per atom above the lowest.", "r²SCAN can give a metal moments that are too large, or that the real one lacks, and can choose the wrong order."], "caution": "Some of these results are doubtful; see the notes after them.", "values": {"log_moment_slope_with_log_volume": null, "hydrostatic_bulk_modulus_GPa": null}, "structure": {"cell": {"a": 14.748, "c": 10.386}, "sites": [["Ce", "2a", 0, 0, 0], ["Ce", "8h", 0.2379, 0.4298, 0], ["Mg", "2b", 0, 0, 0.5], ["Mg", "8f", 0.25, 0.25, 0.25], ["Mg", "8h", 0.0116, 0.5967, 0], ["Mg", "8h", 0.1219, 0.2219, 0], ["Mg", "8h", 0.2159, 0.6607, 0], ["Mg", "16i", 0.0613, 0.7717, 0.1465], ["Mg", "16i", 0.0768, 0.1364, 0.3085], ["Mg", "16i", 0.0768, 0.3673, 0.2569]], "relaxed_in": "r²SCAN", "starting_structure": "a measured one from the Crystallography Open Database"}, "ground_state": {"method": "r²SCAN", "program": "dft", "energy_above_hull_meV_per_atom": 0, "magnetic_order": "ferromagnetic", "kind_of_order_is_decided_in_this_method": false}, "notes_on_the_results": {"notes": ["Under pressure the energy jumps in a strained cell, as it does where the electrons end in another state, so the numbers that follow may be far off, and don't count as results. With 2% less and more volume (steps of 0.02 in ln V), and the shape and atoms relaxed, in the same magnetic order, the pressure changes by +0.80 and −0.75 GPa, which is a bulk modulus of 38.8 GPa. Each 1% of volume changes a by 0.34% and c by 0.31%. The integral of the spin density's size, which is 0.15 μB per atom, changes by −2.75% when squeezed and by −0.69% when stretched. Those make no single slope, as where the spin state changes. The squeezed side alone gives a d ln m/d ln V of 1.37 and the stretched side −0.34, and neither counts as a result.", "Its elastic constants didn't settle whether the structure is mechanically stable, and these results are for it with its symmetry kept.", "The remaining notes are on the crystal's structure and ground state.", "The magnetic order is undecided, since the runs disagree on how the lowest states rank."]}, "run_times": {"this_property": ["r²SCAN relaxation in a fixed cell, with its SCF unconverged, 3 runs (46 atoms, 96 k-points, spin-polarised): 14 to 17 min each on 16 vCPUs (Intel Xeon), summing to 47 min.", "r²SCAN relaxation in a fixed cell, 3 runs (46 atoms, 96 k-points, spin-polarised, 3 steps): 69 to 88 min each on 32 vCPUs (Intel Xeon), summing to 3.8 h.", "r²SCAN relaxation in a fixed cell, 4 runs (46 atoms, 96 k-points, spin-polarised): from 19 min (4 steps) to 59 min (5 steps) on 16 vCPUs (Intel Xeon), summing to 2.0 h.", "Together these used 167 vCPU-hours."]}}